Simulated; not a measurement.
{"formula": "GaAl3O6", "space_group": "R-3", "property": "point defect", "of": {"defect": "Co on Ga's site"}, "method": {"name": "r²SCAN supercell at one k-point, searched from several starting structures in PBEsol, relaxed in VASP, given its energies by single points in our DFT code, corrected for its size, and set against HSE06's band edges", "program": "VASP 6.6.1 for the supercells' structures, with our DFT code for their energies, our DFT code for the band edges and the permittivity, and pydefect 0.10.1 for the correction", "known_error": "Twenty-nine levels of Ti to Cu, nearly all in tetrahedral semiconductors, were 0.2 eV from measured ones on average, but both in gaps of over 3.5 eV were 0.8 too high; formation energies were 0.5 eV off for Schottky and Frenkel pairs, nearly all in halides, and a like calculation of neutral oxygen vacancies was 0.8 eV off. All those tests but the oxygen vacancies' had VASP's energies for the supercells, and not our DFT code's. The cells weren't relaxed again in our DFT code, which would usually change the energies only slightly. A capture's relaxation and emission peak are more sensitive to that."}, "notes": ["Charges from +4 to −2 were calculated, in a supercell of 80 atoms whose images lie 9.6 Å apart. There, at one mean-value k-point, away from Γ, VASP relaxed 30 defect structures with PBEsol, and then, with r²SCAN, the best at each charge that the defect held. A relaxation stops, often at its first step in the second functional, once it is predicted to gain under 4 meV more in the first or 8 meV in the second, and that gain is counted. One that runs out of steps may have up to 50 meV left. The size correction (after Kumagai and Oba) uses a static permittivity of 10.0 to 12.8 by axis.", "The remaining notes are on the crystal's structure and ground state.", "The gap in r²SCAN is typically 20 to 30% too narrow, by our tests."], "caution": "Some of these results are doubtful; see the notes after them.", "structure": {"cell": {"a": 4.816, "c": 26.233}, "sites": [["Ga", "6c", 0, 0, 0.0722], ["Al", "6c", 0, 0, 0.1751], ["Al", "6c", 0, 0, 0.3246], ["Al", "6c", 0, 0, 0.4272], ["O", "18f", 0.0011, 0.3114, 0.1259], ["O", "18f", 0.0115, 0.7051, 0.3746]], "relaxed_in": "r²SCAN", "starting_structure": "an ordered model of a disordered alloy, made by putting other elements into a structure from the Materials Project or the Crystallography Open Database and relaxing it with the learned potential PET-OMat"}, "values": {"host_band_gap_eV": 6.88, "stable_charges": [3, 2, 1, 0, -1, -2], "transition_levels": [{"charges": "+3/+2", "above_valence_band_eV": 0.03, "below_conduction_band_eV": 6.85}, {"charges": "+2/+1", "above_valence_band_eV": 0.5, "below_conduction_band_eV": 6.38}, {"charges": "+1/0", "above_valence_band_eV": 1.64, "below_conduction_band_eV": 5.25}, {"charges": "0/-1", "above_valence_band_eV": 3.84, "below_conduction_band_eV": 3.04}, {"charges": "-1/-2", "above_valence_band_eV": 6.51, "below_conduction_band_eV": 0.38}], "formation_energy_with_fermi_level_at_valence_band_top_eV": {"+3": -1.97, "+2": -1.94, "+1": -1.44, "0": 0.19, "-1": 4.03, "-2": 10.54}, "formation_energy_with_fermi_level_in_mid_gap_eV": 0.19, "growth_for_these_energies": {"favours_the_defect": "most", "chemical_potentials_from_elements_at_0_K_eV": {"Co": -1.72, "Ga": -3.57}, "in_equilibrium_with": ["the phases into which the crystal would decompose, in its place", "O₂ gas at 1000 K and 1 bar", "solid Al₂O₃ from the Materials Project", "solid Co₃O₄ from the Materials Project"]}, "unpaired_electrons": {"+3": 3, "+2": 2, "+1": 1, "0": 0, "-1": 3, "-2": 2}, "capture_of_a_carrier": {"charge_before": 1, "captures": "electron", "zero_phonon_line_eV": 5.25, "relaxation_energy_eV": 0.86, "mean_phonon_energy_meV": 86, "huang_rhys_factor": null, "classical_barrier_to_nonradiative_capture_eV": null, "emission_peak_if_radiative_eV": 4.39, "emission_width_at_300_K_eV": 0.66}}, "ground_state": {"method": "r²SCAN", "program": "our DFT code", "energy_above_hull_meV_per_atom": 13, "magnetic_order": "none"}, "notes_on_the_results": {"notes": ["Aligned by the mean electrostatic potential, HSE06's valence-band top lies 0.87 eV below r²SCAN's, and its conduction-band bottom 0.18 eV above r²SCAN's, whose gap is 5.83 eV with the supercell's settings. Unless it is said below, a deep level stays put while those edges move, so its depth changes by that edge's shift.", "The formation energies and levels are from single points in our DFT code with r²SCAN, at the same k-point, on the structures that VASP relaxed: the perfect cell's and the defect's at charges of +4, +3, +2, +1, 0, −1 and −2. The elements' energies are our DFT code's too, as the chemical potentials are. The structures, the spins, the orbitals that decide which states count and the relaxation that follows a capture are VASP's. So are r²SCAN's own gap and band edges above, and the energy by which the perfect crystal traps a carrier, which therefore compares only roughly with the energies here.", "At a charge of 0, it has 6 O at 1.94 Å, where Ga had 6 O at 1.91 to 2.06 Å. At a charge of −1, with three unpaired electrons and 90% of the atoms' spin on one Co, it has 6 O at 1.98 to 2.15 Å, where Ga had 6 O at 1.91 to 2.06 Å. At a charge of +1, with one unpaired electron and 85% of the atoms' spin on one Co, it has 6 O at 1.87 to 1.94 Å, where Ga had 6 O at 1.91 to 2.06 Å. At a charge of +2, with two unpaired electrons and 66% of the atoms' spin on one Co, it has 6 O at 1.84 to 1.93 Å, where Ga had 6 O at 1.91 to 2.06 Å. At a charge of −2, with two unpaired electrons and 93% of the atoms' spin on one Co, it has 6 O at 2.05 to 2.20 Å, where Ga had 6 O at 1.91 to 2.06 Å.", "These energies put the crystal 13 meV per atom above its competing phases of other formulas, which is within the functional's error, so it is taken as level with them, which narrows the chemical potentials' range or fixes them.", "At a charge of +1 the defect can capture an electron from the conduction-band bottom, which frees 5.25 eV. The atoms then move, by 0.8 amu^½ Å in mass-weighted distance, and give 0.86 eV to phonons, so the emission peaks at 4.39 eV. Of that relaxation, 0.46 eV is the correction for the cell's size, mostly for the ions' polarisation beyond it. The motion and its forces are only those within the cell. By the forces that set off that motion, the phonons' mean energy is 86 meV. That makes the band 0.64 eV wide at half its height in the cold, and 0.66 eV at 300 K. The classical barrier to capture and the Huang–Rhys factor are too sensitive to the small forces that were left on the initial structure to be given. Any error in HSE06's gap passes into these energies. Stiff modes rule the phonons' mean energy, so a Huang–Rhys factor made from it would be a lower bound. This isn't the light of a transition within Co's own d or f shells, which wasn't calculated. The electron is taken from its band's edge, though by this method it first traps itself in this crystal, by perhaps 0.16 eV, which would lower the zero-phonon line by as much. In our tests in GaN, this method's emission peaks were 0.15 to 0.9 eV too low.", "Where Co has a partly filled d or f shell, its levels are less sure, since r²SCAN misplaces such a shell. That near the valence-band top, and at so high a charge, (+3/+2) may not lie in the gap at all, given the error of the correction for the cell's size.", "With the Fermi level at the valence-band top, the formation energy is 2.19 eV at a charge of +4. By these runs that charge is never stable, and in a larger cell the defect may not keep it.", "O₂ is taken as no richer than at 1000 K and 1 bar, and all else is at 0 K. With the Fermi level less than 1.44 eV above the valence-band top, or less than 2.85 eV below the conduction-band bottom, its energy is below zero, so it would form until it had pushed the Fermi level back.", "The size correction reaches 1.5 eV, so the energy at a charge of +3 is less sure. The level (+3/+2) lies inside r²SCAN's own valence band, and would leave the gap if it moved with that edge to HSE06's. The level (+2/+1) lies inside r²SCAN's own valence band, and would leave the gap if it moved with that edge to HSE06's. By this method, the last hole at a charge of +3 and +2 is bound hardly more deeply, if at all, than one that traps itself in the perfect crystal, which gains 0.88 eV with its self-interaction avoided. So it may belong or pass to the host, and those charges may not be stable. Its structure at a charge of +3 isn't described here, and may differ by bonds that are broken or made. An electron that might trap itself beside it wasn't sought. Only the nearest neighbours are listed, so longer bonds may be left out. HSE06 often makes so wide a gap too narrow, by a few tenths of an eV or, in the widest, by over 2 eV, so levels may lie further from one edge or both than is given, and one just inside the true gap may be missed. The edges' error also passes into the formation energies of charged states, and of those with a shallow or localised carrier."]}, "run_times": {"this_property": ["Our DFT code, r²SCAN single point, 9 runs: from 4 s (20 atoms, 50 k-points) to 1.7 min (80 atoms, 1 k-point, spin-polarised, charged cell) on 4 vCPUs, summing to 8.4 min.", "Our DFT code, HSE06 single point with band energies (20 atoms, 32 k-points, bands at 1 k-point): 32 s on 16 vCPUs (AMD EPYC).", "Our DFT code, r²SCAN single point with band energies (20 atoms, 108 k-points, bands at 4 k-points): 10 s on 4 vCPUs (AMD EPYC).", "Our DFT code, r²SCAN DFPT Γ-point phonons, permittivity and Born charges with their ground state (20 atoms, 50 k-points, 50-point k-mesh for the density and further k-points of its own for the field's response): 23 s on 16 vCPUs (AMD EPYC).", "pydefect, finite-size charge corrections, 37 runs: 2 to 4 s each on 4 vCPUs, summing to 96 s.", "Its runs, timed or not, include those on the perfect crystal, and any on an element, but not those behind its hull of competing phases."]}}